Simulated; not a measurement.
{"material": "amorphous SiO₂/largely crystalline HfO₂ with an oxide layer of 50% V and 50% W", "family": "dipole layers between amorphous silica and largely crystalline hafnia", "design": {"dopant": "V", "codopant": "W", "share": 50}, "added_cations_1e14_per_cm2": {"V": 3.63, "W": 3.63}, "method": "Learned potentials made this structure. NEP89 quenched the two films, and PET-MAD relaxed them, and then, with every mass set to 25 u, melted the middle of the stack at 5000 K, held it at 3200 K for 4.5 ps, cooled it to 1400 K in 9 ps and then to 100 K, and relaxed it. r²SCAN at 500 eV (PAW, Γ point, dipole correction) then relaxed it for up to 12 steps, towards 0.12 eV/Å. Atoms tagged 0 stayed where the potentials put them, and those tagged 2 moved as one body. The undoped stacks' and crystalline oxides' values were calculated beforehand in the DFT code, with the same PAW files. A threshold shift is the vacuum step of a blank, which is the same stack with a layer of HfO₂, less this stack's. Each film's order is measured by the strongest Bragg peak of its outermost 12 cations, which is 1 in a perfect crystal. With only that many atoms, even a glass has a sizeable peak by chance. They are mostly atoms that are held during the melt, so either film can be less ordered nearer the layer. A cell counts only if a chain of bonds to oxygen joins the silica to the hafnia. By our own rule, a bond is within 1.25 times the sum of two covalent radii, or 3.1 Å for Ag, Cd, Hg, Tl, Pb, Bi and Po. This test wasn't applied to the blank's cells, or to those of the check against measurements.", "check_against_measurements": "This method missed its check: for six elements, differences between mean shifts were 0.32 V off, where 0.25 was allowed and predicting no change gives 0.44. That supports a large change's direction, and not its size. The other quantities are unchecked. No measured shift was compared for V. No measured shift was compared for W.", "limits": "There is no silicon channel, gate metal or fixed charge, and the layer was put at the interface by hand. The potentials have no explicit long-range electrostatics. PET-MAD's energies favour large dipoles more than r²SCAN's do, so it probably exaggerates differences between layers. The slab's free faces can set its gap. The melt's height is fixed by an assumed volume for each oxide, which the added thickness mostly repeats.", "zero_of_the_shifts": "The blank only adds HfO₂ to HfO₂, which should shift nothing, yet its vacuum step lies 0.26 ± 0.05 V from that of the stack with no layer, for an unknown cause. So the zero of these shifts is unsure by about that much, and those from the blank were mostly more negative than the measured ones. This layer's mean shift is negative from the blank and positive from the stack with no layer, so the calculation doesn't show which way it moves a threshold.", "threshold_shift_of_all_cells_V": {"mean": -0.227, "standard_error": 0.069, "cells": 107, "mean_from_the_stack_with_no_layer": 0.031}, "r2SCAN": {"vacuum_step_hafnia_less_silica_eV": -1.997, "slab_gap_eV": 2.096, "highest_filled_state_shares": {"O": 0.94, "Si": 0.0, "Hf": 0.04, "W": 0.0, "V": 0.02}, "lowest_empty_state_shares": {"O": 0.25, "Si": 0.0, "Hf": 0.03, "W": 0.0, "V": 0.72}, "threshold_shift_V": 0.073, "largest_force_left_eV_per_angstrom": 0.107, "dopants": {"V": {"effective_coordination_number": 3.91, "oxygen_bond_angstrom": 1.736, "share_of_its_oxygens_on_Si": 0.0, "share_of_its_oxygens_on_Hf": 0.88}, "W": {"effective_coordination_number": 4.1, "oxygen_bond_angstrom": 1.819, "share_of_its_oxygens_on_Si": 0.0, "share_of_its_oxygens_on_Hf": 0.75}}, "strongest_Bragg_peak_of_the_outermost": {"Hf": 1.0, "Si": 0.57}, "fewest_bonds_to_cut_to_part_the_films": 2, "Si_O_Si_bridges": 47, "oxygens_on_one_Si": 2, "O_O_bonds": 0}, "structure_from_the_learned_potentials": {"cell_angstrom": [10.5, 10.5, 30.0], "elements": "O O O O O Si O Si O O O O Si O Si O Si O Si O O O O Si O Si Si Si O Si O O O Si O Si Si O Si Si O O Si O O Si O Si O O O O O O O Si Si O O O O Si O O O O O O Si O O Si O O O O Hf O Hf Hf Hf Hf O O O O O O O Hf O O O O O O Hf O Hf Hf O O O O O O Hf O O O O Hf O Hf O O O Hf O Hf O O O O Hf O O O O O Hf Hf Hf O O Hf Hf O O Hf O Hf Hf Hf O O O W O O O O W O O W V O O V W O O V O O O O O O O O O V", "tags": "111010001010100110011111111010010001111111010010001100111010000001000010112111222221212221211121221211112122112121212222221122122212111112112112111111111111111111111111111111", "positions_angstrom": [[3.886, 2.071, 9.773], [2.633, 7.693, 9.693], [5.903, 5.764, 11.377], [7.817, 4.798, 7.805], [0.155, 4.271, 11.935], [1.522, 1.25, 6.054], [5.402, 3.393, 7.548], [4.64, 0.647, 6.185], [6.05, 10.177, 12.783], [2.52, 8.545, 5.234], [4.2, 4.751, 9.561], [1.077, 5.396, 6.535], [4.337, 0.63, 9.196], [9.558, 6.74, 7.766], [8.636, 4.002, 6.649], [9.569, 0.932, 9.257], [3.166, 7.638, 11.237], [3.071, 0.876, 5.94], [10.462, 2.067, 8.408], [4.432, 8.594, 11.51], [2.078, 8.288, 12.199], [7.612, 6.716, 9.639], [3.893, 0.852, 12.074], [9.841, 5.507, 11.318], [10.243, 1.639, 11.679], [0.505, 8.393, 11.983], [4.901, 10.134, 11.685], [1.106, 8.886, 5.952], [8.382, 5.664, 11.995], [4.436, 5.568, 5.553], [0.708, 10.421, 5.492], [0.642, 2.942, 9.593], [4.964, 9.688, 5.552], [10.241, 6.297, 6.347], [1.336, 2.779, 5.449], [7.473, 9.455, 12.607], [4.515, 5.022, 11.121], [8.341, 10.398, 11.601], [3.642, 2.295, 11.38], [9.676, 0.379, 10.822], [3.402, 6.086, 11.63], [9.62, 5.1, 9.763], [2.011, 4.146, 6.081], [0.157, 9.575, 10.913], [1.316, 8.785, 7.578], [4.153, 4.334, 8.033], [2.153, 2.734, 11.678], [5.995, 3.208, 6.024], [0.04, 7.7, 5.569], [4.352, 5.691, 7.174], [0.035, 6.956, 11.404], [10.484, 8.674, 13.47], [7.597, 3.036, 5.918], [9.241, 5.176, 5.68], [2.996, 10.212, 9.143], [0.648, 2.899, 11.213], [7.265, 6.572, 11.232], [9.753, 3.099, 7.39], [7.269, 8.027, 11.883], [5.626, 4.54, 5.159], [3.855, 8.33, 7.473], [4.02, 8.399, 5.843], [4.667, 7.1, 5.107], [5.421, 1.825, 5.42], [1.115, 1.322, 7.599], [5.444, 0.015, 10.195], [2.792, 3.655, 7.434], [5.012, 0.698, 7.77], [2.661, 8.774, 8.495], [3.067, 4.83, 5.039], [4.539, 3.572, 11.852], [8.626, 5.834, 8.735], [5.896, 0.318, 21.313], [8.282, 5.212, 18.872], [2.232, 1.999, 24.96], [7.624, 9.768, 16.996], [3.945, 6.847, 20.418], [2.46, 6.564, 18.53], [7.482, 8.397, 24.533], [2.23, 5.811, 23.437], [0.481, 8.398, 24.535], [0.482, 3.147, 24.535], [7.482, 6.924, 23.145], [9.572, 1.157, 17.619], [0.481, 9.649, 22.95], [4.285, 1.119, 16.692], [0.482, 1.676, 23.145], [5.732, 7.252, 24.959], [0.482, 4.398, 22.952], [6.375, 8.263, 17.845], [9.229, 9.691, 24.906], [0.112, 5.31, 17.606], [2.738, 5.509, 21.206], [5.214, 8.355, 21.019], [9.23, 1.999, 24.958], [7.936, 9.213, 14.134], [3.982, 8.397, 24.536], [7.48, 1.674, 23.144], [2.667, 1.711, 18.278], [5.73, 5.81, 23.437], [2.365, 8.428, 16.511], [1.992, 0.108, 21.329], [5.572, 5.699, 21.246], [2.242, 2.748, 21.628], [2.231, 7.25, 24.961], [5.654, 9.789, 18.99], [5.73, 0.561, 23.434], [9.231, 7.25, 24.96], [8.111, 2.794, 20.322], [9.559, 6.75, 15.421], [3.979, 4.397, 22.954], [1.609, 8.426, 18.446], [7.481, 9.648, 22.949], [3.773, 3.656, 20.912], [3.979, 9.647, 22.951], [7.58, 7.859, 19.316], [2.229, 9.692, 24.909], [2.23, 0.562, 23.435], [0.481, 6.925, 23.146], [9.231, 0.562, 23.434], [5.731, 2.001, 24.959], [5.73, 4.442, 24.911], [5.114, 9.332, 16.354], [1.455, 5.436, 15.501], [7.481, 3.146, 24.535], [3.981, 1.675, 23.146], [6.655, 1.226, 15.134], [3.981, 6.923, 23.149], [7.479, 4.398, 22.952], [2.228, 4.442, 24.912], [7.192, 4.537, 20.672], [9.231, 5.811, 23.436], [7.119, 9.102, 20.802], [3.105, 3.755, 18.925], [0.406, 4.346, 19.998], [9.567, 8.954, 15.121], [3.914, 10.054, 20.497], [9.23, 4.44, 24.908], [5.736, 3.101, 21.099], [6.5, 1.65, 19.874], [5.732, 9.692, 24.908], [0.45, 2.569, 20.987], [2.299, 4.901, 17.459], [3.981, 3.146, 24.536], [1.461, 2.223, 14.194], [8.99, 5.716, 21.243], [1.808, 0.631, 16.475], [6.13, 0.599, 16.602], [2.657, 8.375, 20.306], [9.732, 0.801, 21.319], [1.053, 1.81, 19.348], [0.044, 7.3, 19.358], [0.533, 1.993, 15.572], [8.04, 0.06, 19.554], [2.906, 10.102, 18.548], [9.823, 5.702, 19.581], [10.35, 5.32, 15.876], [4.162, 1.562, 19.774], [0.242, 9.844, 19.328], [9.204, 10.221, 18.186], [3.25, 9.949, 16.054], [9.935, 3.556, 15.501], [10.053, 0.511, 15.124], [0.13, 9.848, 21.084], [3.212, 9.976, 14.372], [9.328, 8.796, 21.271], [6.626, 1.805, 17.83], [1.641, 2.985, 16.905], [6.649, 6.398, 16.803], [10.136, 8.998, 17.162], [4.978, 6.874, 18.599], [5.961, 4.346, 18.811], [4.185, 5.002, 16.664], [5.505, 5.473, 17.635]]}, "structure_after_r2SCAN": {"cell_angstrom": [10.5, 10.5, 30.0], "elements": "O O O O O Si O Si O O O O Si O Si O Si O Si O O O O Si O Si Si Si O Si O O O Si O Si Si O Si Si O O Si O O Si O Si O O O O O O O Si Si O O O O Si O O O O O O Si O O Si O O O O Hf O Hf Hf Hf Hf O O O O O O O Hf O O O O O O Hf O Hf Hf O O O O O O Hf O O O O Hf O Hf O O O Hf O Hf O O O O Hf O O O O O Hf Hf Hf O O Hf Hf O O Hf O Hf Hf Hf O O O W O O O O W O O W V O O V W O O V O O O O O O O O O V", "tags": "111010001010100110011111111010010001111111010010001100111010000001000010112111222221212221211121221211112122112121212222221122122212111112112112111111111111111111111111111111", "positions_angstrom": [[3.883, 2.074, 9.78], [2.608, 7.705, 9.705], [5.853, 5.827, 11.356], [7.817, 4.798, 7.805], [0.094, 4.222, 11.947], [1.522, 1.25, 6.054], [5.402, 3.393, 7.548], [4.64, 0.647, 6.185], [6.021, 10.167, 12.777], [2.52, 8.545, 5.234], [4.178, 4.752, 9.562], [1.077, 5.396, 6.535], [4.326, 0.633, 9.191], [9.558, 6.74, 7.766], [8.636, 4.002, 6.649], [9.564, 0.933, 9.255], [3.122, 7.641, 11.251], [3.071, 0.876, 5.94], [10.462, 2.067, 8.408], [4.381, 8.605, 11.534], [2.034, 8.274, 12.224], [7.619, 6.725, 9.646], [3.883, 0.871, 12.087], [9.799, 5.476, 11.342], [10.282, 1.581, 11.681], [0.462, 8.39, 12.016], [4.867, 10.139, 11.684], [1.106, 8.886, 5.952], [8.32, 5.607, 11.981], [4.436, 5.568, 5.553], [0.708, 10.421, 5.492], [0.632, 2.937, 9.602], [4.964, 9.688, 5.552], [10.241, 6.297, 6.347], [1.336, 2.779, 5.449], [7.459, 9.48, 12.605], [4.487, 5.04, 11.118], [8.312, 10.418, 11.587], [3.638, 2.311, 11.382], [9.668, 0.356, 10.806], [3.361, 6.086, 11.633], [9.624, 5.116, 9.771], [2.011, 4.146, 6.081], [0.104, 9.519, 10.893], [1.316, 8.785, 7.578], [4.153, 4.334, 8.033], [2.15, 2.754, 11.689], [5.995, 3.208, 6.024], [0.04, 7.7, 5.569], [4.352, 5.691, 7.174], [-0.026, 6.926, 11.527], [10.453, 8.787, 13.489], [7.597, 3.036, 5.918], [9.241, 5.176, 5.68], [2.986, 10.217, 9.139], [0.64, 2.874, 11.219], [7.25, 6.579, 11.233], [9.753, 3.099, 7.39], [7.303, 8.021, 11.928], [5.626, 4.54, 5.159], [3.855, 8.33, 7.473], [4.02, 8.399, 5.843], [4.667, 7.1, 5.107], [5.421, 1.825, 5.42], [1.115, 1.322, 7.599], [5.422, 0.006, 10.199], [2.792, 3.655, 7.434], [5.012, 0.698, 7.77], [2.661, 8.774, 8.495], [3.067, 4.83, 5.039], [4.538, 3.59, 11.85], [8.626, 5.834, 8.735], [5.662, 0.448, 21.394], [8.112, 5.349, 18.91], [1.977, 2.12, 25.034], [7.407, 9.976, 17.049], [3.69, 6.971, 20.43], [2.328, 6.736, 18.619], [7.226, 8.518, 24.607], [1.975, 5.932, 23.512], [0.226, 8.519, 24.61], [0.227, 3.267, 24.609], [7.227, 7.045, 23.219], [9.378, 1.315, 17.667], [0.226, 9.769, 23.025], [4.079, 1.276, 16.773], [0.227, 1.796, 23.22], [5.477, 7.373, 25.033], [0.227, 4.519, 23.027], [6.2, 8.434, 17.886], [8.974, 9.812, 24.981], [-0.008, 5.489, 17.695], [2.494, 5.654, 21.277], [4.969, 8.479, 21.058], [8.975, 2.12, 25.033], [7.907, 9.32, 14.158], [3.727, 8.518, 24.611], [7.225, 1.795, 23.219], [2.474, 1.864, 18.354], [5.476, 5.931, 23.511], [2.129, 8.588, 16.59], [1.718, 0.261, 21.405], [5.296, 5.796, 21.291], [2.022, 2.891, 21.723], [1.976, 7.371, 25.036], [5.462, 9.938, 19.088], [5.475, 0.682, 23.509], [8.976, 7.371, 25.035], [7.869, 2.933, 20.376], [9.479, 6.927, 15.484], [3.724, 4.517, 23.028], [1.383, 8.581, 18.541], [7.226, 9.768, 23.024], [3.556, 3.802, 21.011], [3.724, 9.768, 23.026], [7.395, 8.03, 19.363], [1.974, 9.813, 24.984], [1.975, 0.682, 23.51], [0.226, 7.046, 23.22], [8.976, 0.683, 23.508], [5.476, 2.122, 25.034], [5.475, 4.563, 24.986], [4.917, 9.508, 16.43], [1.354, 5.622, 15.592], [7.226, 3.267, 24.61], [3.726, 1.795, 23.221], [6.42, 1.444, 15.176], [3.726, 7.044, 23.223], [7.224, 4.518, 23.026], [1.973, 4.562, 24.986], [6.957, 4.666, 20.722], [8.976, 5.932, 23.511], [6.869, 9.232, 20.858], [2.935, 3.917, 19.008], [0.178, 4.453, 20.097], [9.538, 9.127, 15.13], [3.68, 10.18, 20.583], [8.976, 4.561, 24.983], [5.516, 3.227, 21.164], [6.271, 1.766, 19.944], [5.476, 9.813, 24.983], [0.247, 2.667, 21.066], [2.173, 5.068, 17.538], [3.726, 3.267, 24.611], [1.363, 2.43, 14.257], [8.749, 5.846, 21.319], [1.625, 0.801, 16.555], [5.93, 0.79, 16.65], [2.419, 8.522, 20.402], [9.463, 0.935, 21.4], [0.857, 1.955, 19.407], [-0.13, 7.427, 19.469], [0.408, 2.19, 15.613], [7.828, 0.209, 19.61], [2.692, 10.234, 18.619], [9.623, 5.827, 19.676], [10.247, 5.502, 15.959], [3.932, 1.688, 19.863], [0.008, 9.983, 19.416], [8.99, 10.386, 18.23], [3.047, 10.093, 16.154], [9.815, 3.749, 15.557], [9.952, 0.698, 15.154], [-0.14, 9.98, 21.167], [3.02, 10.117, 14.47], [9.071, 8.922, 21.361], [6.414, 1.978, 17.89], [1.509, 3.157, 16.963], [6.508, 6.62, 16.839], [9.943, 9.171, 17.228], [4.832, 7.022, 18.644], [5.788, 4.52, 18.86], [4.037, 5.198, 16.729], [5.384, 5.651, 17.666]]}, "notes_on_the_results": {"note": "This is one small cell. Its step scatters from cell to cell by 0.6 to 1.2 V, depending on the layer, so only the mean of many is a prediction. A state's shares are as the DFT code divides it among the atoms, and another division would give other shares. In 26 of the 107 cells in the mean, cutting 3 bonds or fewer would part the two films. The other 81 have a mean shift of −0.27 ± 0.08 V."}, "run_times": ["melt and quench of 2 cells with the learned potential PET-MAD, 64 runs (174 atoms): 2,150 to 5,982 s each on 4 vCPUs (AMD EPYC, Intel Xeon).", "r²SCAN relaxation, 128 runs (174 atoms): 134 to 1,128 s each on 16 vCPUs (AMD EPYC, Intel Xeon).", "HSE06 single point (174 atoms): 727 s on 16 vCPUs (AMD EPYC)."]}